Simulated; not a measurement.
{"formula": "Y5Cu4In", "space_group": "P4/mmm", "property": "relaxed structure and formation energy", "method": {"name": "r²SCAN", "program": "dft", "known_error": "On alloys and other crystals with few anions or none in our tests, it missed measured formation enthalpies by 0.05 eV per atom and volumes by 1.5% on average. Its competing phases and elements may have used any of our builds. Put on one zero, their energies agreed within 0.13 meV per atom in nine of ten, but about one magnetic run in fifty ended in another state."}, "notes": ["A learned potential took the relaxation's first steps, and DFT finished it. No distortion of lower symmetry was looked for, except any that an order of spins or orbitals brings, so the crystal may be unstable against one.", "The hull is built from a list of measured and predicted phases of these elements, in the same method. Most of those were relaxed by a learned potential and then loosely by DFT, which in a few left the potential's cell as it was.", "In our tests the cohesive energies of 22 transition metals missed by 0.4 eV per atom on average, and a compound carries its elements' errors in proportion.", "The states at the Fermi level are averaged over about 0.1 eV.", "A label such as Y1 counts that element's sites, in the structure's order.", "The formation energy is relative to hcp Y (ferromagnetic in r²SCAN, unlike the real metal; the moments lower that metal by about 40 meV per Y atom), fcc Cu and tetragonal In.", "Our list of phases has no other structure of this formula, so none was compared."], "values": {"formation_energy_eV_per_atom": -0.297, "energy_above_hull_meV_per_atom": 35, "cohesive_energy_eV_per_atom": 4.15, "band_gap_eV": 0.0, "states_at_fermi_level_per_eV_per_atom": 0.64, "unenhanced_sommerfeld_coefficient_mJ_per_K2_per_mol_of_atoms": 1.5, "density_g_per_cm3": 6.16, "volume_Å3_per_atom": 21.92, "magnetic_order": "none", "dimensions_of_bonding": 3, "is_polar": false, "nearest_neighbours_Å": {"Y–Cu": 3.0, "Y–In": 3.27}, "neighbours": {"Y1": "8 Cu at 3.01 Å and 6 Y (2 at 3.45 and 4 at 3.48 Å)", "Y2": "8 Cu at 3.01 Å and 6 Y (1 at 3.44, 1 at 3.45 and 4 at 3.48 Å)", "Y3": "4 Cu at 3.00 Å, 4 In at 3.27 Å and 5 Y (1 at 3.44 and 4 at 3.48 Å)", "Cu1": "8 Y at 3.01 Å and 6 Cu (1 at 3.44, 1 at 3.46 and 4 at 3.48 Å)", "Cu2": "8 Y (4 at 3.00 and 4 at 3.01 Å) and 5 Cu (1 at 3.46 and 4 at 3.48 Å)", "In": "8 Y at 3.27 Å and 4 In at 3.48 Å"}, "shortest_distances_of_other_pairs_Å": {"Cu–In": 3.85}, "lowest_mixture_of_other_formulas": [{"formula": "YCu", "space_group": "Pnma", "share_of_atoms": 0.667, "formation_energy_eV_per_atom": -0.242, "structure_is_from": "the Materials Project"}, {"formula": "Y3In2", "space_group": "I4/mcm", "share_of_atoms": 0.167, "formation_energy_eV_per_atom": -0.592, "structure_is_by_analogy": true}, {"formula": "Y2Cu2In", "space_group": "P4/mbm", "share_of_atoms": 0.167, "formation_energy_eV_per_atom": -0.433, "structure_is_from": "the Materials Project"}], "energy_above_that_mixture_meV_per_atom": 35}, "structure": {"cell": {"a": 3.484, "c": 18.064}, "sites": [["Y", "1a", 0, 0, 0], ["Y", "2g", 0, 0, 0.191], ["Y", "2g", 0, 0, 0.3811], ["Cu", "2h", 0.5, 0.5, 0.0953], ["Cu", "2h", 0.5, 0.5, 0.2868], ["In", "1d", 0.5, 0.5, 0.5]], "relaxed_in": "r²SCAN", "before_relaxation": {"source": "a calculated one from the Alexandria database", "space_group": "P4/mmm", "cell": {"a": 3.488, "c": 18.306}, "sites": [["Y", "1a", 0, 0, 0], ["Y", "2g", 0, 0, 0.1907], ["Y", "2g", 0, 0, 0.3813], ["Cu", "2h", 0.5, 0.5, 0.0949], ["Cu", "2h", 0.5, 0.5, 0.2862], ["In", "1d", 0.5, 0.5, 0.5]]}}, "notes_on_the_results": {"notes": ["The relaxed crystal is itself among the listed phases, one from Alexandria.", "No lower state came from starting with parallel or opposed spins."]}, "run_times": {"relaxation_and_ground_state": ["The learned potential PET-MAD, first guess at the structure, which DFT may not use (10 atoms): 10 s on 4 vCPUs (Intel Xeon).", "r²SCAN single point, 10 runs: from 9 s (10 atoms, 144 k-points, light settings) to 32 s (20 atoms, 72 k-points, spin-polarised, light settings) on 4 vCPUs (AMD EPYC), summing to 2.9 min.", "r²SCAN single point, 3 runs (20 atoms, spin-polarised, light settings): from 14 s (81 k-points) to 18 s (98 k-points) on 16 vCPUs (AMD EPYC), summing to 49 s.", "r²SCAN relaxation (10 atoms, 162 k-points, 4 steps): 23 s on 4 vCPUs (AMD EPYC).", "r²SCAN relaxation (10 atoms, 392 k-points, 4 steps): 15 s on 16 vCPUs (AMD EPYC).", "r²SCAN single point with band energies (10 atoms, 256 k-points, bands at 130 k-points): 12 s on 16 vCPUs (AMD EPYC).", "Together these used 34 vCPU-minutes."]}}